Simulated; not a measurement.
{"formula": "CuSc2NpO8", "space_group": "C2/m", "property": "orbital make-up of the electronic states", "method": {"name": "r²SCAN+U (U = 3 eV on Cu), with Löwdin's projections of the states", "program": "our DFT code", "known_error": "In our tests on eleven compounds of Cr to Ni, VASP's U, which acts on other orbitals than our DFT code's, gave the d states 1 to 9 points more of the valence edge, in one made the lowest empty state another band's, and moved the d states' centre up by up to 0.4 eV and the anion's p down by up to 0.6 in the five where those were compared, while another choice of orbitals often changes a share by 10 to 60% of itself."}, "notes": ["Our DFT code projects the states on free atoms' orbitals, made orthogonal by Löwdin's method, and our own script averages over energy, so counts and shares are approximate.", "A shell's centre is the mean energy of the middle 80% of its filled states, over all its element's atoms, and its marks are the means around their 10% and 90% points. Its count includes its share of the bonds, so a formally empty shell has one too.", "What a shell has below the lowest energy that is counted, as in the 2s bands of N, O and F, is left out, so its count can be short.", "Energies are from the valence-band top, and states are counted down to −12 eV. A shell may have gaps between its marks, so its centre is a mean and needn't be a level. Weight in a distant band can pull a mark far out, and the centre too.", "The U lowers the filled states of the shell that it acts on and raises the empty ones, so these figures depend on its size.", "In reality the 5f states of Np are much changed by spin–orbit coupling and by correlation, which are left out, so their figures are only a rough guide.", "The shares of the highest filled and the lowest empty state are means over any states that are degenerate with them. Those within 0.3 eV can differ, since a flatter band nearby can outweigh that state.", "The rest of the states lies in shells that aren't named, such as most elements' outer s, or in no orbital, as between the atoms. Most metals' empty p shells aren't projected on, so their neighbours' counts and shares take in part of that weight.", "The d shells of Sc and Np are wide enough to take in part of the neighbours' states, so their weight in the filled states can be too high.", "The remaining notes are on the crystal's structure and ground state.", "In our tests on oxides, the gap in r²SCAN with a U missed measured ones by 0.5 eV on average, and was about as often too wide as too narrow."], "caution": "Some of these results are doubtful; see the notes after them.", "structure": {"cell": {"a": 6.999, "b": 6.469, "c": 6.538, "beta": 97.32}, "sites": [["Cu", "2a", 0, 0, 0], ["Sc", "4i", 0.466, 0, 0.2271], ["Np", "2c", 0, 0, 0.5], ["O", "4g", 0, 0.2909, 0], ["O", "4h", 0, 0.3051, 0.5], ["O", "4i", 0.1724, 0, 0.2362], ["O", "4i", 0.2139, 0, 0.6988]], "relaxed_in": "r²SCAN+U (U = 3 eV on Cu)", "starting_structure": "a calculated one from the Alexandria database"}, "values": {"filled_shells": {"Cu 3d": {"electrons_per_atom": 9.0, "centre_eV": -4.06, "lower_mark_eV": -5.3, "upper_mark_eV": -1.6}, "Sc 3d": {"electrons_per_atom": 1.1, "centre_eV": -2.71, "lower_mark_eV": -4.8, "upper_mark_eV": -0.9}, "Np 6d": {"electrons_per_atom": 1.7, "centre_eV": -4.15, "lower_mark_eV": -5.2, "upper_mark_eV": -2.3}, "Np 5f": {"electrons_per_atom": 3.5, "centre_eV": -2.61, "lower_mark_eV": -4.0, "upper_mark_eV": -1.0}, "O 2p": {"electrons_per_atom": 4.7, "centre_eV": -2.58, "lower_mark_eV": -4.8, "upper_mark_eV": -0.8}}, "shares_within_0.3_eV_of_the_valence_band_top_percent": {"O 2p": 91, "Sc 3d": 3, "Np 5f": 3, "Cu 3d": 1, "the rest": 2}, "shares_within_0.3_eV_of_the_conduction_band_bottom_percent": {"Np 5f": 48, "O 2p": 22, "Cu 3d": 21, "Sc 3d": 5, "the rest": 4}, "shares_of_the_highest_filled_state_percent": {"O 2p": 94, "Np 5f": 2, "Sc 3d": 1, "Cu 3d": 1, "the rest": 2}, "shares_of_the_lowest_empty_state_percent": {"Np 5f": 31, "Cu 3d": 30, "O 2p": 25, "Sc 3d": 9, "the rest": 5}}, "ground_state": {"method": "r²SCAN+U", "program": "our DFT code", "energy_above_hull_meV_per_atom": 119, "magnetic_order": "none"}, "run_times": {"this_property": ["Our DFT code, r²SCAN+U single point with density of states (12 atoms, 180 k-points, 1,296-point k-mesh for the density of states): 25 s on 16 vCPUs (Intel Xeon)."]}}